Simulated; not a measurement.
{"guest": "S", "face": "NiSi(111)", "about": "S in place of Ni, from the face inwards. That bears on whether it gathers at the face of a growing film of NiSi, or is buried in it. The face was cut from the crystal with a = 5.16, b = 3.36, c = 5.60 Å, with Ni and Si outermost.", "method": "Plane-wave PAW DFT in VASP 6.6.1, with its usual datasets at 450 eV. rev-vdW-DF2 made the structures, from the proposals of the learned potential PET-MAD. RPBE, BEEF-vdW and r²SCAN+rVV10 are single points on those, with all lengths scaled to each one's own lattice. The face is an ideal one, in a small cell with no other defect, and energies are electronic unless they say otherwise. The slab is Ni36Si40, 10.7 Å thick with its lowest 26 atoms held, in a cell of 0.77 nm² by 24.3 Å. Its k-mesh is 2×3 shifted for structures and 4×5 shifted for energies, which are extrapolated from a Gaussian smearing of 0.2 eV, and have a dipole correction. The slab's runs have no spin, and each state was tested for a magnet from one start in rev-vdW-DF2. As the clean slab relaxed, an atom moved by 0.33 Å from the ideal cut. Against rev-vdW-DF2's, lengths are +1.0% in RPBE, +0.5% in BEEF-vdW, -0.8% in r²SCAN+rVV10. The guest is counted from H2S less H2, in the gas, and the atom that it replaces from ferromagnetic solid Ni, which needn't be in equilibrium with this compound.", "search": "One Ni atom was replaced in each of 4 of its planes. At each site, PET-MAD relaxed 32 starts up to 1.5 Å off the site, and DFT the lowest one or two that stayed within 2.4 Å of it and left the other atoms on theirs. Any structure in which whole planes of the film had slid was set aside, even if lower, since these values are for the unfaulted film. The guest may be lower between the atoms, on top of the face, or where a neighbour has filled the site, none of which is sought here, and nor is any barrier.", "known_errors": ["Our check against measurements, mostly quoted ones, had only lone atoms in pure metals, with no halogen and only two on a lattice site. It added the interstitials' zero-point energies. For the deepest H's energy against the enthalpy of solution in the bulk, in 14 cases (H), rev-vdW-DF2 was off by a mean 0.11 eV (24% of their mean size), and by 21% in the changes between them, which met our mark. The first figure is 42% in RPBE, 52% in BEEF-vdW and 23% in r²SCAN+rVV10. For the face's state against the deepest, beside the enthalpy of segregation, in 15 cases (C, S, Si and H), rev-vdW-DF2 was off by a mean 0.29 eV (23% of their mean size), and by 56% in the changes between them, which missed our mark. The first figure is 25% in RPBE, 25% in BEEF-vdW and 30% in r²SCAN+rVV10. Those on a lattice site were off by 0.70 eV (50%) and 0.75 eV (79%), against measurements that we had marked beforehand as weak.", "In random samples, the differences between a case's states and tops moved by a mean 0.01 eV (1% of their mean size) and at most 0.10 eV, in 174 cases, with two more k-points each way in rev-vdW-DF2. Lone atoms' formation energies then moved by a mean 0.01 eV (1% of their mean size) and at most 0.14 eV, in 171 cases. The Bader charges' grid wasn't tested.", "Our DFT code, a second code with its own datasets, differed on the energies between states and tops by a mean 0.02 eV (1% of their mean size) and at most 0.14 eV, in 122 cases, and in r²SCAN+rVV10 by a mean 0.02 eV (1% of their mean size) and at most 0.15 eV, in 122 cases. It didn't repeat the formation energies.", "On lattice sites, a larger slab moved those differences in rev-vdW-DF2 by a mean 0.11 eV (13% of their mean size) and at most 0.53 eV, in 18 cases, and the formation energies by a mean 0.09 eV (5% of their mean size) and at most 0.59 eV, in 20 cases.", "Between the atoms, a larger slab moved those differences in rev-vdW-DF2 by a mean 0.08 eV (4% of their mean size) and at most 0.37 eV, in 9 cases, and the formation energies by a mean 0.05 eV (4% of their mean size) and at most 0.20 eV, in 9 cases.", "With three times the starts, on the same potential, 1 of 119 states and 1 of 15 tops were new or over 0.05 eV lower."], "sites": [{"site_under_the_outermost_atoms_Å": 0.3, "the_guest_lies": "beside or over the vacancy, rather than in it", "formation_energy_eV": {"rev-vdW-DF2": -0.22, "RPBE": 0.25, "BEEF-vdW": -0.08, "r²SCAN+rVV10": -0.16, "range": "0.47 eV, 265% of their mean size", "signs": "differ"}, "energy_over_that_at_4.0_Å_eV": {"rev-vdW-DF2": -3.02, "RPBE": -3.11, "BEEF-vdW": -3.17, "r²SCAN+rVV10": -3.38, "range": "0.36 eV, 11% of their mean size", "signs": "agree"}, "in_rev-vdW-DF2": {"move_off_the_site_Å": 1.65, "height_over_the_clean_face's_outermost_atoms_Å": 0.8, "nearest_neighbours_Å": {"Si": [2.31, 2.35, 2.36]}, "bader_charge_e": -1.11, "largest_move_of_a_film_atom_Å": 0.82, "it_and_its_neighbours_Å": "S 0.00 0.00 0.80; Si 1.02 -1.74 -0.34; Si -1.98 0.59 -0.32; Si 1.86 0.69 -0.48"}}, {"site_under_the_outermost_atoms_Å": 0.5, "the_guest_lies": "beside or over the vacancy, rather than in it", "formation_energy_eV": {"rev-vdW-DF2": -0.01, "RPBE": 0.51, "BEEF-vdW": 0.23, "r²SCAN+rVV10": 0.09, "range": "0.52 eV, 248% of their mean size", "signs": "too near zero to tell"}, "energy_over_that_at_4.0_Å_eV": {"rev-vdW-DF2": -2.81, "RPBE": -2.85, "BEEF-vdW": -2.86, "r²SCAN+rVV10": -3.13, "range": "0.32 eV, 11% of their mean size", "signs": "agree"}, "in_rev-vdW-DF2": {"move_off_the_site_Å": 1.75, "height_over_the_clean_face's_outermost_atoms_Å": 0.83, "nearest_neighbours_Å": {"Si": [2.25, 2.29, 2.35]}, "bader_charge_e": -1.16, "largest_move_of_a_film_atom_Å": 0.52, "it_and_its_neighbours_Å": "S 0.00 0.00 0.83; Si -1.79 0.32 -0.49; Si 0.26 2.07 -0.13; Si 1.12 -1.71 -0.34"}}, {"site_under_the_outermost_atoms_Å": 1.7, "the_guest_lies": "beside or over the vacancy, rather than in it", "formation_energy_eV": {"rev-vdW-DF2": 1.36, "RPBE": 1.89, "BEEF-vdW": 1.59, "r²SCAN+rVV10": 1.65, "range": "0.53 eV, 33% of their mean size", "signs": "agree"}, "energy_over_that_at_4.0_Å_eV": {"rev-vdW-DF2": -1.44, "RPBE": -1.46, "BEEF-vdW": -1.5, "r²SCAN+rVV10": -1.57, "range": "0.13 eV, 9% of their mean size", "signs": "agree"}, "in_rev-vdW-DF2": {"move_off_the_site_Å": 1.86, "height_over_the_clean_face's_outermost_atoms_Å": -0.09, "nearest_neighbours_Å": {"Ni": [2.24, 2.38], "Si": [2.29, 2.38]}, "bader_charge_e": -0.87, "largest_move_of_a_film_atom_Å": 1.49, "it_and_its_neighbours_Å": "S 0.00 0.00 -0.09; Ni 1.65 -0.74 -1.40; Si -0.55 -1.82 1.19; Ni -2.29 -0.64 -0.21; Si -0.04 2.37 -0.30"}}, {"site_under_the_outermost_atoms_Å": 4.0, "the_guest_lies": "in the site", "formation_energy_eV": {"rev-vdW-DF2": 2.8, "RPBE": 3.36, "BEEF-vdW": 3.1, "r²SCAN+rVV10": 3.21, "range": "0.56 eV, 18% of their mean size", "signs": "agree"}, "in_rev-vdW-DF2": {"move_off_the_site_Å": 0.7, "height_over_the_clean_face's_outermost_atoms_Å": -3.7, "nearest_neighbours_Å": {"Ni": [2.22], "Si": [2.23, 2.25, 2.29, 2.64]}, "bader_charge_e": -1.31, "largest_move_of_a_film_atom_Å": 0.4, "it_and_its_neighbours_Å": "S 0.00 0.00 -3.70; Ni -0.89 -1.86 -2.90; Si 1.57 -1.04 -2.50; Si -0.91 -1.17 -5.40; Si -1.63 0.88 -2.36; Si 1.92 -0.35 -5.49"}}], "doubts": ["Some of these results are doubtful; see the notes after them."], "notes_on_the_results": {"doubts": ["The state at 0.5 Å isn't the lowest that was found. A structure with the guest over 2.4 Å from the site lies 0.24 eV lower, in rev-vdW-DF2 on the structures' mesh, and such structures weren't sought for themselves.", "The state at 1.7 Å has one of the film's atoms 1.5 Å off its site, so its energy includes that rearrangement.", "The state at 1.7 Å isn't the lowest that was found. A structure with the guest over 2.4 Å from the site lies 0.99 eV lower, in rev-vdW-DF2 on the structures' mesh, and such structures weren't sought for themselves."]}, "run_times": ["rev-vdW-DF2 single points on a crystal at several volumes in VASP, 2 runs (1 to 8 atoms): 356 to 1,259 s each on 16 vCPUs (AMD EPYC).", "RPBE single points on a crystal at several volumes in VASP, 2 runs (1 to 8 atoms): 41 to 200 s each on 16 vCPUs (AMD EPYC).", "BEEF-vdW single points on a crystal at several volumes in VASP, 2 runs (1 to 8 atoms): 380 to 592 s each on 16 vCPUs (AMD EPYC).", "r²SCAN+rVV10 single points on a crystal at several volumes in VASP, 2 runs (1 to 8 atoms): 106 to 719 s each on 16 vCPUs (AMD EPYC).", "a search with the learned potential PET-MAD, 5 runs (76 atoms): 60 to 95 s each on 16 vCPUs (AMD EPYC, Intel Xeon).", "rev-vdW-DF2 relaxation of a slab in VASP, with the learned potential PET-MAD choosing the steps, 10 runs (76 atoms): 416 to 911 s each on 16 vCPUs (AMD EPYC, Intel Xeon).", "rev-vdW-DF2 single point on a slab in VASP, with Bader's charges by critic2, 5 runs (76 atoms): 680 to 983 s each on 16 vCPUs (AMD EPYC, Intel Xeon).", "RPBE, BEEF-vdW and r²SCAN+rVV10 single points on a slab in VASP, 5 runs (76 atoms): 3,671 to 9,965 s each on 16 vCPUs (AMD EPYC, Intel Xeon).", "rev-vdW-DF2 test for spin in VASP, 5 runs (76 atoms): 1,240 to 6,180 s each on 16 vCPUs (AMD EPYC, Intel Xeon).", "rev-vdW-DF2 relaxation of a molecule, and its single points in four functionals, in VASP, 2 runs (2 to 3 atoms): 132 to 206 s each on 16 vCPUs (AMD EPYC)."]}